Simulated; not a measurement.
{"formula": "Fe4Co3", "space_group": "R3m", "property": "optical response and colour of a metal", "method": {"name": "r²SCAN", "program": "dft", "known_error": "In our tests on 21 metals, its reflectance near 633 nm missed the measured one by 4 percentage points in the median, but by 19 to 28 in copper, TiN and AuAl₂, and in an earlier test by 38 in VN."}, "notes": ["The spectrum is that of independent particles, without local fields or spin–orbit coupling. The free electrons' damping isn't calculated, but taken as 0.1 eV. The transitions between bands are smeared by 0.1 eV, and their lifetimes, which would smooth peaks and dips, are left out.", "A reflectance is a flat surface's at normal incidence, and the colour is that of its mirror reflection in daylight. They and ε are means over polarisations. The film is free-standing and has that mean ε, and the sunlight is AM1.5G. The sphere is far smaller than the wavelength, and a value for a range is a mean over photon energy. The dip is the lowest clear local minimum from 390 to 750 nm, and its place is only rough.", "These are the figures of the magnetic order that is given, and can change much with that order. The plasma energy and colour can be far off if the moments are false.", "The lowest plasmon is taken as the first energy at which ε₁ rises through zero with an ε₂ under 2, or under 5 if that zero is sharp. The strongest peak of energy loss can lie far higher.", "The remaining notes are on the crystal's structure and ground state.", "r²SCAN puts the magnetic metals Cr, Fe and Co too low in energy beside many of their compounds, so one that has been made can seem unstable, most of all where that element is among its competing phases.", "r²SCAN can give a metal moments that are too large, or that the real one lacks, and can choose the wrong order."], "caution": "The crystal's structure or ground state is in some doubt; see the notes after the results.", "values": {"unscreened_plasma_energy_of_free_electrons_eV": 6.6, "least_unscreened_plasma_energy_over_polarisations_eV": 6.38, "polarisation_of_plasmon_and_onset": "none, as they are those of the mean ε", "lowest_plasmon_eV": 6.97, "interband_onset_eV": null, "reflectance_percent": {"450 nm": 52, "550 nm": 54, "633 nm": 56, "650 nm": 57}, "permittivity_at_633_nm": {"ε1": -3.2, "ε2": 18}, "dip_in_reflectance": {"wavelength_nm": 420, "reflectance_percent": 50}, "interband_ε2": {"0.5 eV": 28, "0.75 eV": 30, "1 eV": 28, "1.25 eV": 25, "1.5 eV": 19, "2 eV": 18, "3 eV": 16, "5 eV": 5.6}, "plasmonic_quality_−ε1/ε2_at_633_nm": 0.17, "colour_CIELAB": {"L*": 79, "a*": 0, "b*": 2, "C*": 2}, "sunlight_absorbed_by_an_opaque_piece_percent": 36, "daylight_through_a_10_nm_film_percent": 24, "width_of_hyperbolic_range_eV": 0.0, "absorption_of_a_small_sphere_in_water_um2_per_um3": {"400 to 700 nm": 15, "700 to 1350 nm": 5.2}, "mean_interband_ε2_from_800_to_2500_nm": 26}, "structure": {"cell": {"a": 4.007, "c": 17.184}, "sites": [["Fe", "3a", 0, 0, 0], ["Fe", "3a", 0, 0, 0.1435], ["Fe", "3a", 0, 0, 0.2867], ["Fe", "3a", 0, 0, 0.5714], ["Co", "3a", 0, 0, 0.4287], ["Co", "3a", 0, 0, 0.7142], ["Co", "3a", 0, 0, 0.8567]], "relaxed_in": "r²SCAN", "starting_structure": "a calculated one from the Alexandria database"}, "ground_state": {"method": "r²SCAN", "program": "dft", "energy_above_hull_meV_per_atom": 66, "magnetic_order": "ferromagnetic"}, "notes_on_the_results": {"notes": ["The free electrons' plasma energy is 6.60 eV (6.7 across c and 6.4 along c). With the transitions between bands, the lowest plasmon lies at 6.97 eV, where the mean ε₁ rises through zero and ε₂, with the free electrons' part, is 2.5. With such a loss a zero counts only if its width is under a fifth of its energy, and this one's width is 1.16 eV. By axis, the lowest plasmons are: 6.97 eV across c and 6.96 eV (a zero at 3.03 eV is too damped) along c.", "Up to 8 eV, the mean ε₂ of the transitions between bands has a local peak of 6.7 at 7.6 eV. It is already over 1 at 0.3 eV, the lowest energy that is looked at, so no onset is given. A clear window, in which it stays under 1 just above the plasmon, is looked for only where the plasmon lies under 5 eV.", "At 633 nm, depending on the polarisation, it reflects 55% across c and 57% along c, a contrast of 2 points.", "The absorption of a small sphere of it in water has no strong, clear peak between 0.5 and 5 eV, but rises to 86 μm² per μm³ by 5 eV. The sphere's plasmon needs ε₁ near −3.5 and a small ε₂.", "From 3.03 eV to 3.11 eV, ε₁ is negative for one polarisation and positive for another. But to count as hyperbolic it has to be larger in size than ε₂ in both, and no such range is 0.05 eV wide. Within that stretch it comes nearest at 3.08 eV, where ε is −0.30 + 17i across c and 0.08 + 16i along c.", "The remaining notes are on the crystal's structure and ground state.", "Another structure of this formula, one from Alexandria in space group I4/mmm, lies 59 meV per atom below the crystal."]}, "run_times": {"this_property": ["r²SCAN single point with independent-particle optics (7 atoms, 1,323 k-points, 130 bands, k·p interpolation between the k-points, spin-polarised): 10 min on 4 vCPUs (Intel Xeon)."]}}